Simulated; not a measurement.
{"formula": "PtCuSb", "space_group": "Cmce", "property": "band gap", "method": {"name": "HSE06, without phonons or spin–orbit coupling, but for the values that name the coupling", "program": "dft", "known_error": "In our tests HSE06 closed several narrow gaps, of up to 0.3 eV, and an optical one of 0.75 eV. A zero can also be false where the real crystal has a lower symmetry."}, "structure": {"cell": {"a": 5.395, "b": 12.031, "c": 6.507}, "sites": [["Pt", "8f", 0, 0.1179, 0.0641], ["Cu", "8e", 0.25, 0.4594, 0.25], ["Sb", "8f", 0, 0.1647, 0.4696]], "relaxed_in": "r²SCAN", "starting_structure": "a calculated one from the Alexandria database"}, "values": {"band_gap_eV": 0.0, "band_gap_with_spin_orbit_eV": 0.0}, "ground_state": {"method": "r²SCAN", "program": "dft", "energy_above_hull_meV_per_atom": 102, "band_gap_eV": 0.0, "band_gap_with_spin_orbit_eV": 0.0, "magnetic_order": "none"}, "notes_on_the_results": {"notes": ["When HSE06 is made self-consistent with spin–orbit coupling, there is still no gap."]}, "run_times": {"this_property": ["HSE06 single point with band energies (12 atoms, 90 k-points, bands at 9 k-points): 58 s on 16 vCPUs (Intel Xeon).", "r²SCAN+SOC single point with band energies (12 atoms, 144 k-points, with a search for the band edges over many further k-points): 47 s on 16 vCPUs (Intel Xeon).", "HSE06+SOC single point with band energies (12 atoms, 90 k-points, bands at 4 k-points): 4.8 min on 32 vCPUs (Intel Xeon).", "Together these used 3.0 vCPU-hours."]}}